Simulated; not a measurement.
{"material": "amorphous Ba₂Ta₂O₇ on Si", "family": "amorphous insulators on silicon, germanium and other cubic channels", "design": {"channel": "Si", "host": "Ta", "guest": "Ba", "share": 0.5, "nitrogen": 0}, "what": "band alignment of amorphous Ba₂Ta₂O₇ and Si(001), as the mean of 10 stacks", "method": "A stack is periodic, with two abrupt interfaces on Si(001), and has no native oxide, interlayer, hydrogen or fixed charge. The insulator has just enough extra anions to take the electrons of the faces' cut bonds. The insulator was melted and quenched between the faces by the learned potential PET-MAD, with every mass set to 25 u, under restraints that keep the channel whole, its back bonds free of anions, the anions apart and the film unpolarised. Then r²SCAN relaxed it for up to about eight steps at one k-point, with the channel's inner planes held, and lined up the two sides by the potentials at their atoms. The insulator's edges are medians over 6 cells of the glass alone, which PET-MAD quenched and r²SCAN relaxed. They are from PBE0 with 1/ε∞ of exact exchange, in one snapshot of PET-MAD's zero-point and 300 K vibrations. The channel's edges are HSE06's at r²SCAN's lattice, with the valence edge raised as spin–orbit coupling raises r²SCAN's. The code is our DFT code, but for the channel's lattice and spin–orbit shift and the glass's ε∞, which are VASP's. The optical permittivity is from r²SCAN in VASP.", "check_against_measurements": {"summary": "This method failed its check, against internal photoemission from one group on 12 channels and photoemission from seven groups on silicon. Between channels, a change in the insulator's conduction edge over the channel's valence edge was 0.68 eV off (root mean square), where 0.5 was allowed and predicting no change gives 0.70. A change of insulator was 0.69 eV off for electrons, against 0.64, and 0.87 for holes, against 0.92. Without silica, both were about twice as far off as predicting no change. Against internal photoemission, the conduction edges of insulators other than silica lay 0.5 eV too low on silicon, on average, and 0.5 eV too high on germanium. Barriers for holes were 0.7 eV too high on average, and Al₂O₃'s and HfO₂'s on silicon 0.9 to 2.3 eV too high. Nine of the alloy channels weren't compared, SiGe among them. The channel's gap, which the barrier for electrons subtracts, is unchecked, as are the density, the permittivity and the bonds.", "properties": {}}, "caveats": ["The potential feels no long-range field, and it sets where the ions near the interface end up, and so the interface's dipole. Melting eight pairs again in r²SCAN moved their mean barriers by up to 0.7 eV, and the standard errors leave that out.", "A stack has a gap if r²SCAN gives it over 0.3 eV at its one k-point. The others are averaged in, and the mean is unsound if they are the majority.", "By our own rule, a cell is partly crystallised if its cations' strongest Bragg peak is over half a perfect crystal's. Glassy ones have 0.15 to 0.4 of it, and some lie between.", "The hybrid's gaps of these glasses can miss those of real films by about 2 eV either way. Silica's is 9.9 eV against a measured 8.9 (Afanas'ev and Stesmans, 2000)."], "against_photoemission": "This very pair wasn't compared. In the check's Ta₂O₅ on Si, the barrier for holes is 0.53 eV above one group's measured value. This design may miss by another amount.", "percent_of_stacks_with_a_gap": 100.0, "channel_gap_ev": 1.117, "values": {"electron_barrier_ev": 1.312, "hole_barrier_ev": 3.787, "insulator_gap_ev": 6.216, "density_g_cm3": 6.062, "optical_permittivity": 3.246}, "standard_errors_of_sampling": {"electron_barrier_ev": 0.15, "hole_barrier_ev": 0.139, "insulator_gap_ev": 0.213, "density_g_cm3": 0.064, "optical_permittivity": 0.031}, "standard_deviation_between_stacks_ev": 0.3, "with_the_glass_edges_from": {"r2scan": {"electron_barrier_ev": 0.621, "hole_barrier_ev": 2.471}, "hse06": {"electron_barrier_ev": 0.971, "hole_barrier_ev": 3.16}, "dielectric_dependent_pbe0_at_rest": {"electron_barrier_ev": 1.515, "hole_barrier_ev": 3.928}}, "partly_crystallised_but_counted_with_the_rest": {"stacks": "0 of 10", "cells_of_the_glass": "0 of 6"}, "definitions": "The barrier for holes is the channel's valence edge less the insulator's, and that for electrons is the insulator's conduction edge less the channel's. By our own rule, the glass's valence edge passes over one filled level for every 20 anions, which in oxides usually puts it 0.2 to 0.7 eV under the highest, and with nitrogen can put it further. Its conduction edge passes over up to as many empty levels that are spread over fewer than ten atoms.", "run_times": ["r²SCAN and HSE06 on the channel's crystal in our DFT code (8 atoms): 26 s on 16 vCPUs (Intel Xeon).", "melt, quench and vibrations of the glass with PET-MAD, 6 runs (99 atoms): 1,516 to 2,154 s each on 4 vCPUs (AMD EPYC).", "r²SCAN relaxation of the glass in our DFT code, 6 runs (99 atoms): 281 to 821 s each on 16 vCPUs (AMD EPYC, Intel Xeon).", "levels of the glass in our DFT code, once with HSE06 and twice with dielectric-dependent PBE0, 6 runs (99 atoms): 267 to 786 s each on 16 vCPUs (AMD EPYC, Intel Xeon).", "melt and quench of the insulator on the channel with PET-MAD, 10 runs (203 atoms): 536 to 1,494 s each on 16 vCPUs (AMD EPYC, Intel Xeon).", "r²SCAN relaxation of the stack in our DFT code, 10 runs (203 atoms): 139 to 433 s each on 16 vCPUs (AMD EPYC, Intel Xeon)."]}